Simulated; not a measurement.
{"material": "amorphous SiO₂/largely crystalline HfO₂ with an oxide layer of 50% Ag and 50% V", "family": "dipole layers between amorphous silica and largely crystalline hafnia", "design": {"dopant": "Ag", "codopant": "V", "share": 50}, "added_cations_1e14_per_cm2": {"Ag": 3.63, "V": 3.63}, "method": "Learned potentials made this structure. NEP89 quenched the two films, and PET-MAD relaxed them, and then, with every mass set to 25 u, melted the middle of the stack at 5000 K, held it at 3200 K for 4.5 ps, cooled it to 1400 K in 9 ps and then to 100 K, and relaxed it. r²SCAN at 500 eV (PAW, Γ point, dipole correction) then relaxed it for up to 12 steps, towards 0.12 eV/Å. Atoms tagged 0 stayed where the potentials put them, and those tagged 2 moved as one body. The undoped stacks' and crystalline oxides' values were calculated beforehand in the DFT code, with the same PAW files. A threshold shift is the vacuum step of a blank, which is the same stack with a layer of HfO₂, less this stack's.", "check_against_measurements": "This method missed its check: for six elements, differences between mean shifts were 0.32 V off, where 0.25 was allowed and predicting no change gives 0.44. That supports a large change's direction, and not its size. The other quantities are unchecked. No measured shift was compared for Ag. No measured shift was compared for V.", "limits": "There is no silicon channel, gate metal or fixed charge, and the layer was put at the interface by hand. The potentials have no explicit long-range electrostatics. PET-MAD's energies favour large dipoles more than r²SCAN's do, so it probably exaggerates differences between layers. The slab's free faces can set its gap. The melt's height is fixed by an assumed volume for each oxide, which the added thickness mostly repeats.", "note": "This is one small glass. Its step scatters from glass to glass by 0.6 to 1.2 V, depending on the layer, so only the mean of many is a prediction. A state's shares are as the DFT code divides it among the atoms, and another division would give other shares.", "zero_of_the_shifts": "The blank only adds HfO₂ to HfO₂, which should shift nothing, yet its vacuum step lies 0.26 ± 0.05 V from that of the stack with no layer, for an unknown cause. So the zero of these shifts is unsure by about that much, and those from the blank were mostly more negative than the measured ones.", "threshold_shift_of_all_cells_V": {"mean": -0.588, "standard_error": 0.077, "cells": 123, "mean_from_the_stack_with_no_layer": -0.32}, "r2SCAN": {"vacuum_step_hafnia_less_silica_eV": -1.551, "slab_gap_eV": 1.763, "highest_filled_state_shares": {"O": 0.38, "Si": 0.0, "Hf": 0.03, "Ag": 0.57, "V": 0.02}, "lowest_empty_state_shares": {"O": 0.27, "Si": 0.0, "Hf": 0.02, "Ag": 0.0, "V": 0.7}, "threshold_shift_V": -0.452, "largest_force_left_eV_per_angstrom": 0.115, "dopants": {"Ag": {"effective_coordination_number": 3.99, "oxygen_bond_angstrom": 2.447, "share_of_its_oxygens_on_Si": 0.28, "share_of_its_oxygens_on_Hf": 0.78}, "V": {"effective_coordination_number": 3.79, "oxygen_bond_angstrom": 1.715, "share_of_its_oxygens_on_Si": 0.27, "share_of_its_oxygens_on_Hf": 0.53}}, "Si_O_Si_bridges": 41, "oxygens_on_one_Si": 14, "O_O_bonds": 0}, "structure_from_the_learned_potentials": {"cell_angstrom": [10.5, 10.5, 30.0], "elements": "O O Si O Si Si Si O O O O Si O O O O O O O Si O Si O Si O Si Si O O Si O Si O O O O O Si O O Si O Si Si O O Si O O O O Si Si O O O Si O Si O O O O O O O O Si O Si Si O Hf O O Hf O Hf O O Hf O Hf O O O O O Hf Hf O O Hf O O O O Hf O O Hf O O O O O O O Hf Hf O O O O Hf O Hf O Hf Hf O O Hf Hf Hf O O Hf O O Hf O Hf O O O O Hf O Hf O O O O Ag O O O O O O Ag O Ag V O V Ag V O O O V O", "tags": "01110001101101101001010101101101101111000100010111111011000110001001110122111111122221211221121121211211112212212122222112221121222221112211212111111111111111111111", "positions_angstrom": [[1.367, 3.552, 9.292], [0.026, 1.454, 13.888], [6.82, 4.966, 9.786], [6.854, 5.084, 13.079], [2.68, 0.043, 7.497], [1.785, 3.06, 7.796], [7.221, 2.867, 6.18], [4.841, 9.88, 12.853], [6.695, 0.749, 11.548], [1.906, 1.447, 7.729], [8.982, 10.055, 11.158], [5.16, 8.543, 12.032], [5.672, 4.278, 8.884], [0.813, 6.366, 13.667], [5.265, 7.234, 12.977], [3.459, 10.0, 8.843], [2.666, 3.336, 13.943], [0.466, 3.497, 6.87], [2.461, 7.602, 8.822], [2.835, 6.562, 16.402], [6.526, 1.433, 5.779], [9.925, 6.628, 12.805], [8.234, 2.994, 7.533], [7.423, 9.984, 10.826], [9.153, 5.465, 6.803], [5.588, 5.781, 12.297], [6.471, 0.031, 15.759], [6.089, 9.77, 7.013], [6.654, 8.68, 11.412], [5.801, 0.696, 12.911], [8.081, 5.749, 9.121], [10.38, 9.255, 11.098], [0.352, 3.08, 11.923], [5.876, 3.805, 6.393], [2.572, 0.848, 13.361], [10.114, 7.767, 11.683], [6.027, 6.014, 10.757], [1.576, 3.616, 10.936], [10.291, 7.312, 8.116], [7.688, 7.738, 7.591], [4.943, 3.433, 7.704], [6.188, 1.429, 16.543], [8.811, 6.591, 7.924], [9.366, 3.856, 6.65], [3.839, 0.305, 6.349], [3.934, 8.351, 10.975], [5.399, 0.698, 6.746], [2.821, 2.609, 11.36], [1.842, 5.096, 11.48], [9.279, 5.36, 12.015], [8.959, 6.819, 14.116], [10.146, 2.947, 13.405], [8.056, 4.315, 12.243], [5.242, 8.067, 8.803], [7.457, 3.873, 10.81], [8.547, 3.043, 13.089], [3.756, 8.474, 9.374], [8.5, 3.417, 5.261], [6.584, 8.789, 8.181], [4.864, 2.004, 13.012], [10.376, 4.024, 14.656], [1.533, 9.385, 7.2], [3.312, 3.668, 7.494], [7.314, 9.8, 9.23], [6.733, 0.453, 14.217], [0.505, 9.265, 9.593], [5.182, 1.82, 7.936], [1.083, 0.282, 13.506], [10.278, 1.024, 19.326], [3.254, 2.226, 12.888], [1.046, 8.33, 8.379], [0.85, 10.039, 12.1], [8.452, 9.66, 23.205], [4.954, 0.595, 24.732], [7.682, 3.749, 16.198], [8.292, 0.366, 19.465], [2.996, 0.644, 16.058], [6.62, 8.049, 20.616], [8.401, 9.449, 21.108], [5.268, 6.72, 20.091], [9.174, 5.355, 19.223], [10.2, 5.528, 22.923], [1.448, 4.409, 23.209], [3.202, 0.272, 22.92], [3.2, 5.519, 22.914], [1.467, 1.674, 21.079], [10.202, 0.277, 22.912], [3.871, 10.021, 18.456], [10.109, 5.925, 15.558], [6.702, 6.995, 24.305], [1.45, 0.594, 24.733], [7.104, 4.572, 18.994], [1.742, 0.456, 19.396], [1.448, 3.036, 24.683], [2.478, 2.311, 18.756], [1.518, 4.248, 21.06], [4.947, 3.037, 24.687], [6.924, 3.131, 20.492], [3.2, 2.993, 22.727], [6.172, 1.174, 20.06], [2.588, 5.233, 13.388], [8.449, 5.848, 24.739], [0.185, 6.56, 19.928], [9.4, 9.196, 18.773], [1.294, 9.407, 20.763], [8.135, 7.136, 19.693], [10.201, 8.251, 22.726], [6.701, 8.249, 22.722], [5.442, 5.714, 18.371], [10.202, 6.998, 24.311], [4.951, 5.846, 24.728], [2.839, 8.202, 16.224], [10.202, 3.001, 22.725], [8.594, 4.31, 21.048], [3.202, 6.992, 24.302], [3.201, 8.245, 22.718], [10.203, 1.744, 24.307], [6.703, 0.276, 22.915], [6.702, 1.742, 24.31], [10.283, 2.687, 20.634], [8.466, 1.743, 20.962], [8.452, 0.594, 24.733], [1.451, 9.659, 23.204], [3.202, 1.742, 24.311], [10.131, 8.337, 20.503], [3.488, 5.959, 15.057], [8.451, 8.289, 24.678], [8.142, 8.068, 17.564], [4.95, 8.287, 24.676], [8.453, 3.036, 24.68], [4.951, 4.404, 23.208], [6.702, 5.524, 22.917], [8.452, 4.411, 23.21], [5.022, 9.357, 21.075], [9.014, 6.057, 17.302], [10.208, 3.726, 18.898], [1.454, 8.288, 24.677], [4.953, 9.658, 23.204], [4.951, 3.793, 20.85], [3.008, 3.013, 20.59], [1.453, 5.847, 24.734], [9.864, 0.509, 16.472], [6.696, 2.997, 22.729], [6.43, 6.947, 17.237], [3.046, 2.95, 16.596], [5.202, 3.799, 17.471], [5.106, 9.629, 15.966], [9.868, 8.177, 16.33], [1.424, 9.833, 17.678], [4.299, 4.907, 12.475], [1.317, 6.006, 16.482], [2.601, 6.576, 20.551], [0.972, 9.711, 14.722], [6.763, 6.139, 15.181], [3.531, 9.76, 16.679], [3.576, 6.139, 17.779], [6.738, 2.964, 17.246], [10.327, 2.738, 16.862], [0.274, 9.683, 16.343], [7.581, 9.595, 16.41], [6.708, 9.367, 19.043], [3.726, 0.959, 20.49], [4.937, 0.03, 19.822], [7.724, 2.174, 18.531]]}, "structure_after_r2SCAN": {"cell_angstrom": [10.5, 10.5, 30.0], "elements": "O O Si O Si Si Si O O O O Si O O O O O O O Si O Si O Si O Si Si O O Si O Si O O O O O Si O O Si O Si Si O O Si O O O O Si Si O O O Si O Si O O O O O O O O Si O Si Si O Hf O O Hf O Hf O O Hf O Hf O O O O O Hf Hf O O Hf O O O O Hf O O Hf O O O O O O O Hf Hf O O O O Hf O Hf O Hf Hf O O Hf Hf Hf O O Hf O O Hf O Hf O O O O Hf O Hf O O O O Ag O O O O O O Ag O Ag V O V Ag V O O O V O", "tags": "01110001101101101001010101101101101111000100010111111011000110001001110122111111122221211221121121211211112212212122222112221121222221112211212111111111111111111111", "positions_angstrom": [[1.367, 3.552, 9.292], [0.096, 1.434, 13.867], [6.832, 4.952, 9.775], [6.927, 5.08, 13.026], [2.68, 0.043, 7.497], [1.785, 3.06, 7.796], [7.221, 2.867, 6.18], [4.889, 9.872, 12.858], [6.695, 0.754, 11.479], [1.906, 1.447, 7.729], [8.991, 10.041, 11.165], [5.18, 8.533, 12.026], [5.672, 4.278, 8.884], [0.934, 6.412, 13.549], [5.278, 7.207, 12.949], [3.459, 10.0, 8.843], [2.753, 3.291, 13.907], [0.466, 3.497, 6.87], [2.461, 7.602, 8.822], [3.091, 6.441, 16.31], [6.526, 1.433, 5.779], [10.006, 6.588, 12.716], [8.234, 2.994, 7.533], [7.438, 9.974, 10.816], [9.153, 5.465, 6.803], [5.636, 5.764, 12.27], [6.687, -0.13, 15.614], [6.089, 9.77, 7.013], [6.677, 8.672, 11.416], [5.86, 0.681, 12.872], [8.081, 5.749, 9.121], [10.377, 9.23, 11.086], [0.436, 2.989, 11.853], [5.876, 3.805, 6.393], [2.623, 0.833, 13.226], [10.113, 7.715, 11.579], [6.061, 6.016, 10.734], [1.649, 3.586, 10.909], [10.291, 7.312, 8.116], [7.688, 7.738, 7.591], [4.943, 3.433, 7.704], [6.41, 1.182, 16.538], [8.811, 6.591, 7.924], [9.366, 3.856, 6.65], [3.839, 0.305, 6.349], [3.943, 8.365, 10.975], [5.399, 0.698, 6.746], [2.93, 2.614, 11.294], [1.905, 5.053, 11.483], [9.376, 5.296, 11.946], [9.06, 6.758, 14.033], [10.228, 2.917, 13.327], [8.122, 4.293, 12.196], [5.242, 8.067, 8.803], [7.485, 3.851, 10.779], [8.625, 3.019, 13.033], [3.756, 8.474, 9.374], [8.5, 3.417, 5.261], [6.584, 8.789, 8.181], [4.936, 1.991, 13.006], [10.537, 4.022, 14.519], [1.533, 9.385, 7.2], [3.312, 3.668, 7.494], [7.314, 9.8, 9.23], [6.873, 0.431, 14.108], [0.505, 9.265, 9.593], [5.182, 1.82, 7.936], [1.154, 0.268, 13.466], [10.687, 0.937, 19.131], [3.338, 2.21, 12.821], [1.046, 8.33, 8.379], [0.848, 9.958, 12.122], [8.851, 9.587, 22.948], [5.353, 0.523, 24.475], [7.772, 3.569, 15.92], [8.711, 0.308, 19.196], [3.358, 0.535, 15.837], [6.997, 7.974, 20.395], [8.792, 9.397, 20.848], [5.661, 6.619, 19.964], [9.523, 5.263, 19.015], [10.598, 5.455, 22.666], [1.846, 4.336, 22.952], [3.601, 0.199, 22.664], [3.599, 5.447, 22.657], [1.884, 1.6, 20.864], [10.601, 0.204, 22.656], [4.224, 9.897, 18.235], [10.326, 5.948, 15.437], [7.1, 6.923, 24.048], [1.848, 0.521, 24.476], [7.447, 4.48, 18.783], [2.154, 0.369, 19.209], [1.846, 2.963, 24.426], [2.833, 2.235, 18.523], [1.903, 4.171, 20.805], [5.345, 2.965, 24.43], [7.318, 3.034, 20.256], [3.598, 2.921, 22.47], [6.581, 1.087, 19.785], [2.683, 5.199, 13.37], [8.848, 5.775, 24.482], [0.555, 6.481, 19.655], [9.783, 9.097, 18.494], [1.676, 9.313, 20.522], [8.54, 7.062, 19.544], [10.599, 8.178, 22.469], [7.099, 8.176, 22.465], [5.706, 5.552, 18.287], [10.6, 6.925, 24.054], [5.35, 5.774, 24.471], [3.055, 8.069, 16.08], [10.601, 2.928, 22.468], [8.985, 4.228, 20.806], [3.601, 6.92, 24.045], [3.6, 8.172, 22.461], [10.601, 1.671, 24.05], [7.101, 0.204, 22.658], [7.101, 1.669, 24.054], [10.69, 2.608, 20.39], [8.862, 1.666, 20.713], [8.851, 0.522, 24.476], [1.85, 9.586, 22.947], [3.6, 1.67, 24.054], [10.5, 8.248, 20.246], [3.768, 5.824, 14.984], [8.849, 8.217, 24.422], [8.376, 7.969, 17.385], [5.349, 8.215, 24.419], [8.852, 2.963, 24.424], [5.349, 4.332, 22.951], [7.101, 5.451, 22.66], [8.85, 4.338, 22.954], [5.418, 9.304, 20.819], [9.209, 5.954, 17.127], [10.581, 3.657, 18.664], [1.852, 8.215, 24.42], [5.351, 9.586, 22.948], [5.341, 3.736, 20.584], [3.404, 2.954, 20.334], [1.852, 5.774, 24.478], [10.021, 0.445, 16.491], [7.095, 2.925, 22.473], [6.661, 6.829, 17.177], [3.181, 2.87, 16.368], [5.455, 3.629, 17.407], [5.37, 9.395, 15.77], [10.136, 8.047, 16.165], [1.762, 9.797, 17.482], [4.365, 4.856, 12.417], [1.571, 5.872, 16.324], [2.901, 6.496, 20.222], [1.145, 9.742, 14.726], [6.866, 6.064, 15.12], [3.801, 9.627, 16.475], [3.827, 6.044, 17.702], [6.968, 2.799, 17.076], [10.646, 2.708, 16.601], [0.448, 9.625, 16.326], [7.849, 9.409, 16.122], [7.105, 9.264, 18.784], [4.151, 0.916, 20.22], [5.336, -0.052, 19.542], [8.129, 2.123, 18.289]]}, "run_times": ["melt and quench of 2 cells with the learned potential PET-MAD, 64 runs (164 atoms): 2,254 to 5,257 s each on 4 vCPUs (AMD EPYC, Intel Xeon).", "r²SCAN relaxation, 126 runs (164 atoms): 85 to 1,202 s each on 16 vCPUs (AMD EPYC, Intel Xeon).", "HSE06 single point, 4 runs (164 atoms): 884 to 1,703 s each on 16 vCPUs (Intel Xeon)."]}